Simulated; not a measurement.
{"formula": "C16H16CuN2S4", "space_group": "P2_1/c", "property": "magnetic ground state among collinear orders", "method": {"name": "r²SCAN+rVV10", "program": "dft", "known_error": "On insulators without a U in our tests, it told rightly whether a magnet has a net moment or is an antiferromagnet in 124 of 135, missed measured ordered moments by 0.4 μB on average, and gave an order to 9 of 22 that really have none. Its competing phases and elements may have used any of our builds. Put on one zero, their energies agreed within 0.13 meV per atom in nine of ten, but about one magnetic run in fifty ended in another state."}, "notes": ["The moments are spins alone, and a site's is that within a sphere whose radius is about 0.4 of its atom's shortest bond.", "A label such as S1 counts that element's sites, in the structure's order.", "Without a U, the gap in r²SCAN+rVV10 of a compound with moments on an open d shell can be several times too narrow."], "caution": "Some of these results are doubtful; see the notes after them.", "structure": {"cell": {"a": 7.22, "b": 6.594, "c": 18.596, "beta": 101.16}, "sites": [["N", "4e", 0.4917, 0.2265, 0.1156], ["H", "4e", 0.031, 0.25, 0.7093], ["H", "4e", 0.0715, 0.2155, 0.3447], ["H", "4e", 0.2104, -0.013, 0.657], ["H", "4e", 0.2987, 0.0648, 0.9261], ["H", "4e", 0.315, 0.5755, 0.9176], ["H", "4e", 0.3995, 0.499, 0.8381], ["H", "4e", 0.4346, 0.737, 0.2388], ["H", "4e", 0.4519, 0.5226, 0.0741], ["Cu", "2a", 0, 0, 0], ["C", "4e", 0.1283, 0.1519, 0.7453], ["C", "4e", 0.1516, 0.1724, 0.8211], ["C", "4e", 0.23, 0.0046, 0.7159], ["C", "4e", 0.2778, 0.0486, 0.8671], ["C", "4e", 0.3276, 0.157, 0.0787], ["C", "4e", 0.3561, 0.6209, 0.2615], ["C", "4e", 0.3803, 0.5956, 0.337], ["C", "4e", 0.4391, 0.5683, 0.8921], ["S", "4e", 0.1609, 0.1939, 0.5247], ["S", "4e", 0.2629, 0.5932, 0.5818]], "relaxed_in": "r²SCAN+rVV10", "starting_structure": "a measured one from the Crystallography Open Database"}, "values": {"magnetic_order": "ferromagnetic", "kind_of_order_is_decided_in_this_method": false, "net_moment_μB_per_formula_unit": 1.0, "magnetisation_T": 0.027, "site_moments_μB": {"Cu": 0.41, "S1": 0.06, "S2": 0.05}, "list_of_orders": [{"order": "spins opposed in all of the Cu–Cu pairs at 6.59 Å, all at 7.22 Å and half at 9.87 Å", "energy_meV_per_magnetic_atom": -0.2}, {"order": "spins opposed in all of the Cu–Cu pairs at 6.59 Å, none at 7.22 Å and half at 9.87 Å", "energy_meV_per_magnetic_atom": -0.1}, {"order": "spins opposed in none of the Cu–Cu pairs at 6.59 Å, all at 7.22 Å and half at 9.87 Å", "energy_meV_per_magnetic_atom": -0.1}, {"order": "spins opposed in none of the Cu–Cu pairs at 6.59 Å, all at 7.22 Å and all at 9.87 Å", "energy_meV_per_magnetic_atom": -0.1}, {"order": "parallel spins", "energy_meV_per_magnetic_atom": 0}]}, "ground_state": {"method": "r²SCAN+rVV10", "program": "dft", "energy_above_hull_meV_per_atom": 183}, "notes_on_the_results": {"notes": ["By their coarse meshes of k-points, the list's energies can be several meV off.", "The lowest orders that were compared lie within 1 meV per magnetic atom of each other, so in this method the crystal would order only below about 10 K, if at all, unless other pairs of spins couple more strongly.", "Its volume ends 5% smaller than in the measured structure from which it began. The calculation leaves out thermal and zero-point expansion.", "The magnetic order is undecided, since the lowest states are too close to rank with confidence. One of them has opposed spins and no net moment, and the values are for another.", "No state is clearly lower than this one, of those found from 14 collinear starts. The list's distances and energies, per Cu, are from rougher runs with fewer k-points, on the structure relaxed from parallel spins. With the full k-points, and relaxed only where that promised a gain, the best other state lies 0.2 meV per Cu lower. That is so slight that parallel spins are shown by convention. The gap depends on the order: in r²SCAN+rVV10 and on the same k-points, another state, with opposed spins and no net moment, has a gap that is 0.09 eV wider. The list leaves out further states, from −0.1 up."]}}